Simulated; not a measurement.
{"formula": "La3Ni2RhPt6", "space_group": "R-3m", "property": "magnetic ground state among collinear orders", "method": {"name": "r²SCAN", "program": "dft", "known_error": "On metals of V to Ni other than oxides and halides in our tests, it told rightly whether a magnet has a net moment or is an antiferromagnet in 82 of 96, made strong magnets' net moments 14% too large on average, and gave moments to 13 of 22 that have no magnetic order. Its competing phases and elements may have used any of our builds. Put on one zero, their energies agreed within 0.13 meV per atom in nine of ten, but about one magnetic run in fifty ended in another state."}, "notes": ["The moments are spins alone, and a site's is that within a sphere whose radius is about 0.4 of its atom's shortest bond.", "A label such as La1 counts that element's sites, in the structure's order.", "The values with spin–orbit coupling rest on a further run, with no atom moved and the spins started along c. All the others leave it out.", "Plain r²SCAN's moments in the antiferromagnetic metals that we tested were about right where the measured ones are large, but 1 to 2 μB too high where those are about 2 μB or less. Plain r²SCAN also gives moments, small or large, to many metals that have no magnetic order."], "caution": "Some of these results are doubtful; see the notes after them.", "structure": {"cell": {"a": 5.418, "c": 25.889}, "sites": [["La", "3a", 0, 0, 0], ["La", "6c", 0, 0, 0.1406], ["Ni", "6c", 0, 0, 0.333], ["Rh", "3b", 0, 0, 0.5], ["Pt", "18h", 0.1661, 0.8339, 0.2547]], "relaxed_in": "r²SCAN", "starting_structure": "a calculated one from the Open Quantum Materials Database"}, "values": {"magnetic_order": "antiferromagnetic", "kind_of_order_is_decided_in_this_method": true, "net_moment_μB_per_formula_unit": 0.0, "site_moments_μB": {"La1": [0.04, -0.04], "Ni": [0.53, -0.53], "Pt": [0.07, -0.07]}, "with_spin_orbit": {"sizes_of_spin_moments_μB": {"Ni": 0.52}}, "without_it_on_the_same_k_points": {"sizes_of_spin_moments_μB": {"Ni": 0.54}}, "list_of_orders": [{"order": "the ground state's order (spins opposed in none of the Ni–Ni pairs at 3.13 Å, none at 6.26 Å and all at 8.65 Å)", "energy_meV_per_magnetic_atom": -7.5}, {"order": "parallel spins", "energy_meV_per_magnetic_atom": 0}, {"order": "spins opposed in 2/3 of the Ni–Ni pairs at 3.13 Å, none at 6.26 Å and all at 8.65 Å (0.2 μB on Ni)", "energy_meV_per_magnetic_atom": 22}, {"order": "spins opposed in 1/3 of the Ni–Ni pairs at 3.13 Å, all at 6.26 Å and all at 8.65 Å (0.2 μB on Ni)", "energy_meV_per_magnetic_atom": 23}, {"order": "spins opposed in all of the Ni–Ni pairs at 3.13 Å, all at 6.26 Å and all at 8.65 Å (0.2 μB on Ni)", "energy_meV_per_magnetic_atom": 28}]}, "ground_state": {"method": "r²SCAN", "program": "dft", "energy_above_hull_meV_per_atom": 10}, "notes_on_the_results": {"notes": ["By their coarse meshes of k-points, the list's energies can be several meV off.", "Spins are parallel out to 8.28 Å, and opposed in all of the Ni–Ni pairs at 8.65 Å and in all at 9.17 Å. The spins form alternating (001) layers, 8.6 Å apart.", "This is the lowest state found from ten collinear starts. The list's distances and energies, per Ni, are from rougher runs with fewer k-points, on the structure relaxed from parallel spins. With the full k-points, and relaxed only where that promised a gain, this state lies 10.7 meV per Ni below parallel spins. Relaxing this order promised next to no gain, so its structure is the one to which the parallel start relaxed. The list leaves out further states, from +26 up."]}}